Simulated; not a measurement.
{"formula": "BaSnS2", "space_group": "Pmc2_1", "property": "orbital make-up of the electronic states", "method": {"name": "r²SCAN+rVV10, with Löwdin's projections of the states", "program": "our DFT code", "known_error": "In our tests on 61 crystals, our DFT code and VASP agreed within 0.05 eV on a centre and 1 point on a share nine times in ten, but another choice of orbitals often changes a share by 10 to 60% of itself, and typically moves a centre by 0.1 eV, or by 0.3 for an early metal's d and 0.7 for a metal's p."}, "notes": ["Our DFT code projects the states on free atoms' orbitals, made orthogonal by Löwdin's method, and our own script averages over energy, so counts and shares are approximate.", "A shell's centre is the mean energy of the middle 80% of its filled states, over all its element's atoms, and its marks are the means around their 10% and 90% points. Its count includes its share of the bonds, so a formally empty shell has one too.", "Energies are from the valence-band top, and states are counted down to −17 eV. A shell may have gaps between its marks, so its centre is a mean and needn't be a level. Weight in a distant band can pull a mark far out, and the centre too.", "The shares of the highest filled and the lowest empty state are means over any states that are degenerate with them. Those within 0.3 eV can differ, since a flatter band nearby can outweigh that state.", "The rest of the states lies in shells that aren't named, such as most elements' outer s, or in no orbital, as between the atoms. Most metals' empty p shells aren't projected on, so their neighbours' counts and shares take in part of that weight.", "The empty d shell of Ba is projected on for the shares, and not for the counts.", "The d shell of Ba is wide enough to take in part of the neighbours' states, so its weight in the filled states can be too high.", "These states are calculated without spin–orbit coupling, which would split Ba 5p and Sn 5p."], "caution": "The crystal's structure or ground state is in some doubt; see the notes after the results.", "structure": {"cell": {"a": 4.35, "b": 4.349, "c": 11.775}, "sites": [["Ba", "2a", 0, 0.1915, 0], ["Sn", "2b", 0.5, 0.3751, 0.2358], ["S", "2a", 0, 0.2635, 0.7247], ["S", "2b", 0.5, 0.3103, 0.4439]], "relaxed_in": "r²SCAN+rVV10", "starting_structure": "a calculated one from the Open Quantum Materials Database"}, "values": {"filled_shells": {"Ba 5p": {"electrons_per_atom": 6.0, "centre_eV": -12.6, "lower_mark_eV": -13.5, "upper_mark_eV": -11.6}, "Sn 5s": {"electrons_per_atom": 1.7, "centre_eV": -5.85, "lower_mark_eV": -10.5, "upper_mark_eV": -0.8}, "Sn 5p": {"electrons_per_atom": 2.0, "centre_eV": null, "lower_mark_eV": null, "upper_mark_eV": -0.8}, "S 3p": {"electrons_per_atom": 5.0, "centre_eV": -2.46, "lower_mark_eV": -4.8, "upper_mark_eV": -1.2}}, "shares_within_0.3_eV_of_the_valence_band_top_percent": {"S 3p": 48, "Sn 5s": 23, "Sn 5p": 21, "Ba 5d": 5, "the rest": 4}, "shares_within_0.3_eV_of_the_conduction_band_bottom_percent": {"Sn 5p": 68, "Ba 5d": 6, "S 3p": 6, "Sn 5s": 3, "the rest": 17}, "shares_of_the_highest_filled_state_percent": {"S 3p": 41, "Sn 5p": 36, "Sn 5s": 18, "Ba 5d": 2, "the rest": 2}, "shares_of_the_lowest_empty_state_percent": {"Sn 5p": 72, "Ba 5d": 6, "S 3p": 3, "Sn 5s": 1, "the rest": 18}}, "ground_state": {"method": "r²SCAN+rVV10", "program": "our DFT code", "energy_above_hull_meV_per_atom": 9, "magnetic_order": "none"}, "notes_on_the_results": {"notes": ["Part of Sn 5p lies far down, among the s bands, which pull its lower mark down to −12.6 eV, and can pull its centre too, which comes out at −3.92 eV, so neither is given as a value.", "The highest energy at which Ba 5p holds most of the states is −12.37 eV, with no empty range between that and the next filled states.", "The remaining notes are on the crystal's structure and ground state.", "The crystal lies 9 meV per atom above another structure of this formula, a measured one (COD 2106986) in space group P2_1/c.", "At its size, the gap in r²SCAN+rVV10 is typically 20 to 40% too narrow, by our tests, and can be under half the real one."]}, "run_times": {"this_property": ["Our DFT code, r²SCAN+rVV10 single point with density of states, 2 runs (8 atoms, 108 k-points, 845-point k-mesh for the density of states): 42 to 52 s each on 16 vCPUs (Intel Xeon).", "Of these, the runs added for the analysis of the shells (methods run: r²SCAN+rVV10) used 14 vCPU-minutes.", "Of these, the runs added for the analysis of the band edges (methods run: r²SCAN+rVV10) used 11 vCPU-minutes.", "A calculation may also rest on runs that weren't added for it."]}}